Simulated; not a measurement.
{"case": "C in place of Si at the interface of WSi₂(110) on Si(001)", "method": "The results below are calculated by density functional theory, and not measured. Each follows the name of its functional. The learned potential PET-MAD relaxed 266 starting structures. From its lowest and undistorted sites, r²SCAN in our DFT code (PAW, 500 eV, Gaussian smearing of 0.1 eV) relaxed 23 to 0.02 eV/Å on a shifted 3×2 k-mesh, and gave the listed sites' values on 6×4. The slab has a dipole correction. Its two ends are held, at the distance that PET-MAD's relaxation or else the clean cell gave, unless r²SCAN's stress across it was over 0.3 GPa and so reset that. HSE06, also in our DFT code, ran on the whole cell at r²SCAN's structures. Its value is its difference from r²SCAN on 3×2, added to r²SCAN's. Taking that on 2×1 instead moves the energies and shifts that are given by up to 0.03 eV. Band edges are the bulk crystal's in the same functional, placed in the cell by the potential at its atoms. For the lower density, only each region's lowest site, and any undistorted rival of a distorted one, were relaxed again by r²SCAN in a wider cell, with spin where they had it and values on 2×3. The meshes leave a change of under about 0.03 eV between the densities unresolved. A site has spin only where a moment is given. Nothing has spin–orbit coupling.", "check_against_measurements": "This method failed its check against measurements: r²SCAN missed 14 segregation and partition energies at silicides and germanides by 0.46 eV (root mean square), against 0.28 eV for guessing zero, though nearly all of those rest on one study each and about half weren't at equilibrium. Its shifts at the lowest site missed 22 measured changes in the effective barrier, mostly at unknown densities of dopant, by 0.26 eV, against 0.29 eV for guessing no change, and had the right sign for only 11 of the 15 that were 0.1 eV or more. No measurement tested the segregation energy from the semiconductor's interior, which site is lowest, the barriers themselves, or any value in HSE06 or at the lower density.", "numerical_checks": "In 24 cases at contacts, r²SCAN single points in VASP came within 0.08 eV of our DFT code's for one segregation energy each and any shift, and a finer k-mesh moved those by up to 0.04 eV. A longer search found no lower site for that energy but for a form of Se in Si that only a dense sheet can take. A slab thinner by a fifth moved four dopants' energies at one contact by up to 0.07 eV from the semiconductor's interior and 0.13 eV from the metal's.", "limits": "This is one ordered interface at 0 K, with one dopant atom in each cell. It has no steps, dislocations, vacancies, clusters or second phases, which can dominate a real sample, and nothing tests whether so much of the dopant would dissolve.", "interface": "Calculated figures here are r²SCAN's, unless another method is named. WSi₂ (C11b, space group I4/mmm, with a = 3.21 and c = 7.80 Å before straining) is laid with its (110) face on Si(001), and its [1 −1 1] direction along the semiconductor's [1 1 0]. The semiconductor has r²SCAN's own lattice, and the contact is strained to fit it, by +2.3% along that direction and −1.9% across it, with a shear strain of 0.3%. This orientation was picked because it fits a small cell, and needn't be the one in which a real film grows. The Si ends in a plane of 6 Si, with 2 bonds between those atoms. The next plane has 1 Si, and the one over it 10 Si and 5 W. At the interface, 1 Si lies off the contact's own sites, and is counted with it. The bonds from the semiconductor to the contact, up to 1.2 times the sum of the covalent radii, are 6 Si–W of 2.44 to 2.66 Å and 4 Si–Si of 2.41 to 2.55 Å. The slab has 29 Å of the semiconductor under 16 Å of the contact. The contact's far face is held on the strained crystal's sites, and is bare. Hydrogen closes every bond of the semiconductor's far face. The learned potential PET-MAD searched over where each crystal ends and how the two lie, with single atoms of W and Si added or removed, and r²SCAN relaxed 10 of its lowest structures. The lowest of those was taken. Short anneals with that potential then found no lower arrangement of the same atoms. The search may have missed a lower structure, and kept only abrupt ones, so any mixing or further reaction of the two crystals is left out. The structure wasn't compared with a measured one.", "definitions": "The segregation energy is that of the cell with C on the lowest site found at the interface, less that with it on the lowest found in one side's interior, both in place of Si. It is negative where the dopant prefers the interface, which reaches from about 3.6 Å under the boundary to 3.3 Å over it. The boundary is the height at which Si, below, meets WSi₂. The energies in sites count from that lowest site at the interface. Every cell is neutral and has one dopant, so in an interior too the dopants form a sheet. Its carriers can pass to the other side, 1 to 2 nm away, so that reference isn't a bulk crystal's at a set Fermi level. The shift is the doped cell's barrier for electrons less the clean cell's, from the electrostatic potential at the deep atoms of each side, so that it includes any band bending in the first 1 to 2 nm. The barrier for holes changes by as much the other way. A barrier lies between the Fermi level and a band edge of bulk Si, and is negative where the Fermi level is in that band. C was also tried in place of W or as an interstitial, with DFT only where the potential put that near the lowest. Sites that replace different atoms are compared at the chemical potentials that the crystals Si and WSi₂ set.", "warnings": ["Some of these results are doubtful; see the notes after them."], "dopant_density_in_1e14_per_cm2": 1.12, "segregation_energy_eV": {"from the interior of Si": {"r2SCAN": -0.74, "HSE06": -0.75}, "from the interior of WSi₂": {"r2SCAN": -2.89, "HSE06": -3.12}}, "electron_barrier_shift_eV": {"r2SCAN": -0.02, "HSE06": -0.06}, "lowest_site_at_the_interface": {"relaxed_in": "r2SCAN", "place": "the third atomic layer of Si", "sort": "in place of Si", "height_over_the_boundary_A": -3.0, "neighbours": "4 Si at 1.94 to 2.00 Å", "replaces_atom": 135}, "partition_energy_eV": {"inside WSi₂ less inside Si": {"r2SCAN": 2.14, "HSE06": 2.36}}, "barriers_eV": {"r2SCAN": {"clean": {"for electrons": 0.59, "for holes": 0.19}, "doped": {"for electrons": 0.57, "for holes": 0.21}}, "HSE06": {"clean": {"for electrons": 0.83, "for holes": 0.32}, "doped": {"for electrons": 0.77, "for holes": 0.38}}}, "at_a_lower_density_in_r2SCAN": {"dopant_density_in_1e14_per_cm2": 0.56, "segregation_energy_eV": {"from the interior of Si": -0.74, "from the interior of WSi₂": -2.97}, "electron_barrier_shift_eV": -0.01, "neighbours_at_the_interface": "4 Si at 1.95 to 1.98 Å"}, "over_all_sorts_of_site_in_r2SCAN": {"lowest_sort": {"at the interface": "as an interstitial", "inside Si": "in place of Si", "inside WSi₂": "in place of Si"}, "segregation_energy_eV": {"from the interior of Si": -1.44, "from the interior of WSi₂": -3.59}, "electron_barrier_shift_eV": 0.06}, "sites": [{"relaxed_in": "r2SCAN", "place": "the interior of Si", "sort": "in place of Si", "height_over_the_boundary_A": -15.1, "neighbours": "4 Si at 2.00 to 2.04 Å", "replaces_atom": 63, "counts_as_the_interface": false, "energy_eV": {"r2SCAN": 0.74, "HSE06": 0.75}}, {"relaxed_in": "r2SCAN", "place": "the seventh atomic layer of Si", "sort": "in place of Si", "height_over_the_boundary_A": -8.3, "neighbours": "4 Si at 1.99 to 2.04 Å", "replaces_atom": 100, "counts_as_the_interface": false, "energy_eV": {"r2SCAN": 0.68}}, {"relaxed_in": "r2SCAN", "place": "the third atomic layer of Si", "sort": "in place of Si", "height_over_the_boundary_A": -3.0, "neighbours": "4 Si at 1.94 to 2.00 Å", "replaces_atom": 135, "counts_as_the_interface": true, "energy_eV": {"r2SCAN": 0.0, "HSE06": 0.0}, "electron_barrier_shift_eV": {"r2SCAN": -0.02, "HSE06": -0.06}}, {"relaxed_in": "r2SCAN", "place": "the third atomic layer of Si", "sort": "in place of Si", "height_over_the_boundary_A": -3.0, "neighbours": "4 Si at 1.98 to 2.01 Å", "replaces_atom": 141, "largest_move_of_another_atom_A": 0.6, "counts_as_the_interface": true, "energy_eV": {"r2SCAN": 0.59}, "electron_barrier_shift_eV": {"r2SCAN": 0.12}}, {"relaxed_in": "r2SCAN", "place": "the second atomic layer of Si", "sort": "in place of Si", "height_over_the_boundary_A": -1.5, "neighbours": "4 Si at 1.94 to 2.05 Å", "replaces_atom": 130, "counts_as_the_interface": true, "energy_eV": {"r2SCAN": 0.39}, "electron_barrier_shift_eV": {"r2SCAN": 0.01}}, {"relaxed_in": "r2SCAN", "place": "the second atomic layer of Si", "sort": "in place of Si", "height_over_the_boundary_A": -1.5, "neighbours": "4 Si at 1.98 to 2.05 Å", "replaces_atom": 113, "counts_as_the_interface": true, "energy_eV": {"r2SCAN": 0.64}, "electron_barrier_shift_eV": {"r2SCAN": -0.01}}, {"relaxed_in": "r2SCAN", "place": "the first atomic layer of Si", "sort": "in place of Si", "height_over_the_boundary_A": -0.6, "neighbours": "3 Si at 1.90 to 1.92 Å and 1 W at 2.83 Å", "replaces_atom": 143, "moved_off_that_site_A": 0.4, "counts_as_the_interface": true, "energy_eV": {"r2SCAN": 1.03}, "electron_barrier_shift_eV": {"r2SCAN": 0.07}}, {"relaxed_in": "r2SCAN", "place": "the interface", "sort": "as an interstitial", "height_over_the_boundary_A": 1.1, "neighbours": "3 Si at 1.80 to 1.85 Å and 2 W at 2.50 to 2.57 Å", "counts_as_the_interface": true, "energy_eV": {"r2SCAN": -0.7, "HSE06": -0.71}, "electron_barrier_shift_eV": {"r2SCAN": 0.06, "HSE06": 0.07}}, {"relaxed_in": "r2SCAN", "place": "the interior of WSi₂", "sort": "in place of Si", "height_over_the_boundary_A": 8.9, "neighbours": "1 Si at 2.03 Å and 4 W at 2.24 to 2.31 Å", "replaces_atom": 206, "moved_off_that_site_A": 0.7, "counts_as_the_interface": false, "energy_eV": {"r2SCAN": 2.89, "HSE06": 3.12}}], "change_in_an_electrons_potential_energy": {"about": "In r²SCAN, with the dopant on that lowest site: the median over the other atoms in slices of 4 Å, against the deep atoms of Si.", "height_over_the_boundary_A": [-29, -26, -22, -18, -14, -10, -6, -1, 2, 6, 10, 15], "eV": [0.0, 0.0, 0.0, 0.0, 0.0, 0.01, 0.03, -0.01, 0.03, 0.02, 0.02, 0.02]}, "structures": {"about": "Cartesian positions in Å, both relaxed in r²SCAN. The doped one has the lowest site at the interface, and began from PET-MAD's relaxed structure. Atoms count from 1.", "cell": [[-7.6993, 0.0, 0.0], [-3.8496, -11.5489, 0.0], [0.0, 0.0, 58.7165]], "boundary_z": 36.51, "held_atoms": [1, 2, 9, 10, 17, 18, 25, 26, 33, 34, 41, 42, 49, 50, 51, 52, 53, 54, 55, 56, 57, 58, 59, 60, 196, 198, 199, 200, 201, 202, 208, 210, 211, 212, 213, 214, 220, 222, 223, 224, 225, 226, 232, 234, 235, 236, 237, 238, 244, 246, 247, 248, 249, 250], "clean": ["Si -3.859 -9.932 7.873", "Si -5.785 -1.885 9.159", "Si -9.632 -11.513 10.518", "Si -3.857 -3.852 11.878", "Si -3.856 -1.927 13.238", "Si -1.930 -5.773 14.601", "Si -1.929 -3.848 15.961", "Si -7.703 -7.699 17.323", "Si -3.859 -6.082 7.873", "Si -9.634 -9.584 9.159", "Si -9.632 -7.663 10.518", "Si -3.857 -0.002 11.878", "Si -7.705 -9.626 13.239", "Si -1.930 -1.924 14.600", "Si -1.929 0.001 15.960", "Si -7.703 -3.848 17.323", "Si -7.709 -9.932 7.874", "Si -1.935 -1.885 9.159", "Si -5.782 -11.513 10.518", "Si -7.707 -3.852 11.878", "Si -7.705 -1.927 13.238", "Si -5.780 -5.773 14.601", "Si -5.778 -3.848 15.961", "Si -3.853 -7.699 17.323", "Si -7.709 -6.082 7.873", "Si -5.784 -9.584 9.159", "Si -5.782 -7.664 10.518", "Si -0.007 -0.002 11.878", "Si -3.856 -9.626 13.239", "Si -5.780 -1.924 14.599", "Si -5.779 0.001 15.960", "Si -3.853 -3.848 17.323", "Si -7.709 -2.233 7.873", "Si -5.784 -5.735 9.158", "Si -5.783 -3.814 10.518", "Si -3.857 -7.701 11.878", "Si -3.856 -5.776 13.239", "Si -9.630 -9.623 14.600", "Si -9.628 -7.698 15.961", "Si -3.853 0.001 17.321", "Si -3.860 -2.232 7.873", "Si -1.935 -5.735 9.158", "Si -1.933 -3.814 10.518", "Si -7.707 -7.701 11.878", "Si -7.705 -5.776 13.239", "Si -5.780 -9.623 14.600", "Si -5.778 -7.698 15.961", "Si -0.004 0.000 17.322", "H -3.859 -11.405 7.671", "H -3.859 -9.365 6.501", "H -3.859 -5.514 6.500", "H -3.860 -7.555 7.669", "H -7.709 -9.366 6.501", "H -7.709 -11.405 7.672", "H -7.709 -7.556 7.669", "H -7.709 -5.515 6.500", "H -7.709 -3.706 7.670", "H -7.709 -1.666 6.500", "H -3.860 -1.665 6.500", "H -3.859 -3.705 7.670", "Si -7.701 -5.773 18.683", "Si -5.776 -9.625 20.045", "Si -5.774 -7.700 21.403", "Si -3.850 -11.547 22.775", "Si -3.846 -9.618 24.134", "Si -5.771 -1.928 25.496", "Si -9.614 -11.547 26.852", "Si -3.850 -3.865 28.211", "Si -7.701 -1.923 18.684", "Si -5.776 -5.773 20.045", "Si -5.775 -3.847 21.405", "Si -3.849 -7.701 22.763", "Si -3.850 -5.778 24.123", "Si -9.616 -9.620 25.493", "Si -9.612 -7.689 26.847", "Si -7.691 -11.539 28.219", "Si -3.852 -5.773 18.683", "Si -9.626 -9.625 20.045", "Si -9.624 -7.700 21.402", "Si -3.848 0.000 22.772", "Si -7.694 -9.620 24.129", "Si -1.924 -1.926 25.498", "Si -5.771 -11.540 26.851", "Si -7.697 -3.874 28.206", "Si -3.852 -1.922 18.684", "Si -1.926 -5.773 20.045", "Si -1.926 -3.848 21.406", "Si -7.699 -7.699 22.763", "Si -7.699 -5.773 24.119", "Si -5.772 -9.613 25.496", "Si -5.778 -7.687 26.862", "Si -3.843 -11.544 28.205", "Si -7.701 -9.625 18.683", "Si -1.927 -1.923 20.046", "Si -1.924 0.001 21.410", "Si -7.699 -3.845 22.766", "Si -7.698 -1.924 24.135", "Si -5.777 -5.778 25.481", "Si -5.772 -3.863 26.847", "Si -3.836 -7.678 28.200", "Si -3.852 -9.625 18.683", "Si -5.776 -1.921 20.046", "Si -9.624 -11.547 21.411", "Si -3.850 -3.849 22.768", "Si -3.847 -1.927 24.133", "Si -1.922 -5.775 25.478", "Si -1.925 -3.862 26.849", "Si -7.703 -7.688 28.235", "Si -3.843 -1.934 29.552", "Si -1.915 -5.759 30.998", "Si -1.865 -3.809 32.357", "Si -7.686 -7.743 33.698", "Si -7.615 -5.819 35.029", "Si -5.830 -9.978 36.377", "Si -7.712 -9.616 29.594", "Si -1.910 -1.951 30.899", "Si -1.946 -0.008 32.196", "Si -7.570 -3.871 33.666", "Si -7.629 -1.985 35.102", "Si -7.695 -1.941 29.536", "Si -5.743 -5.791 30.966", "Si -5.698 -3.829 32.271", "Si -3.848 -7.702 33.745", "Si -3.809 -5.706 35.059", "Si -9.666 -10.299 36.232", "Si -3.846 -9.600 29.543", "Si -5.777 -1.930 30.890", "Si -5.871 -0.021 32.250", "Si -3.818 -3.772 33.709", "Si -3.863 -1.732 34.974", "Si -9.541 -5.638 36.378", "Si -3.825 -5.777 29.597", "Si -9.660 -9.606 30.946", "Si -9.631 -7.699 32.352", "Si -7.743 -11.502 33.479", "Si -7.717 -9.713 34.992", "Si -2.394 -0.835 36.584", "Si -7.690 -5.770 29.617", "Si -5.753 -9.601 30.909", "Si -5.754 -7.723 32.338", "Si -0.096 -0.054 33.645", "Si -3.905 -9.700 35.030", "Si -5.749 -1.143 36.285", "Si -4.733 -11.378 38.535", "W -2.192 -2.159 38.755", "Si -6.703 -10.239 40.854", "Si -3.483 -9.100 38.624", "W -4.146 -0.997 40.884", "Si -8.623 -9.089 43.136", "Si -5.411 -7.937 40.877", "W -9.902 -11.409 43.165", "Si -7.344 -6.800 43.137", "Si -4.757 -2.187 38.504", "W -6.052 -4.476 38.666", "Si -6.702 -0.994 40.865", "Si -7.362 -11.358 38.553", "W -7.973 -3.323 40.913", "Si -4.770 -11.390 43.148", "Si -9.256 -10.248 40.815", "W -2.205 -2.167 43.164", "Si -3.492 -9.110 43.139", "Si -4.733 -6.825 38.533", "W -6.044 -9.110 38.731", "Si -6.699 -5.640 40.864", "Si -3.510 -4.477 38.669", "W -7.990 -7.931 40.917", "Si -8.619 -4.470 43.154", "Si -5.409 -3.320 40.867", "W -9.910 -6.786 43.174", "Si -7.334 -2.177 43.144", "Si -8.592 -4.513 38.668", "W -9.892 -6.735 38.684", "Si -2.860 -3.321 40.901", "Si -7.336 -2.198 38.634", "W -4.142 -5.634 40.918", "Si -4.769 -2.151 43.139", "Si -1.560 -0.989 40.881", "W -6.057 -4.475 43.172", "Si -7.344 -11.418 43.130", "Si -8.620 -9.021 38.434", "W -9.916 -11.390 38.593", "Si -2.854 -7.940 40.876", "Si -7.331 -6.887 38.595", "W -4.119 -10.256 40.919", "Si -4.773 -6.778 43.153", "Si -9.274 -5.647 40.875", "W -6.057 -9.100 43.171", "Si -3.493 -4.490 43.149", "Si -1.346 -3.157 36.653", "Si -5.716 -5.312 36.401", "Si -2.846 -7.933 45.414", "W -4.130 -10.253 45.430", "Si -4.769 -6.777 47.685", "Si -9.265 -5.645 45.417", "W -6.054 -9.098 47.687", "Si -6.692 -5.619 49.948", "Si -3.489 -4.489 47.685", "W -7.977 -7.943 49.948", "Si -8.617 -4.464 52.216", "Si -5.412 -3.338 49.948", "W -9.902 -6.788 52.216", "Si -7.337 -2.183 52.217", "Si -6.697 -10.242 45.411", "W -4.129 -1.014 45.426", "Si -8.618 -9.087 47.683", "Si -5.417 -7.956 45.415", "W -9.903 -11.408 47.685", "Si -2.842 -7.928 49.948", "Si -7.339 -6.800 47.684", "W -4.127 -10.253 49.948", "Si -4.767 -6.774 52.216", "Si -9.262 -5.647 49.948", "W -6.052 -9.098 52.216", "Si -3.488 -4.493 52.217", "Si -2.845 -3.311 45.418", "W -4.131 -5.633 45.433", "Si -4.768 -2.155 47.685", "Si -1.564 -1.023 45.417", "W -6.053 -4.477 47.687", "Si -6.692 -0.999 49.948", "Si -7.339 -11.420 47.685", "W -7.977 -3.323 49.948", "Si -4.767 -11.393 52.216", "Si -9.262 -10.267 49.948", "W -2.203 -2.168 52.216", "Si -3.488 -9.112 52.217", "Si -6.694 -1.000 45.411", "W -7.981 -3.321 45.428", "Si -4.769 -11.395 47.685", "Si -9.264 -10.264 45.411", "W -2.204 -2.167 47.687", "Si -6.692 -10.238 49.948", "Si -3.489 -9.110 47.686", "W -4.127 -1.014 49.948", "Si -8.617 -9.083 52.216", "Si -5.412 -7.957 49.948", "W -9.902 -11.408 52.216", "Si -7.337 -6.802 52.217", "Si -6.695 -5.622 45.413", "W -7.981 -7.943 45.430", "Si -8.618 -4.466 47.685", "Si -5.414 -3.333 45.413", "W -9.903 -6.788 47.688", "Si -2.842 -3.309 49.948", "Si -7.338 -2.179 47.685", "W -4.127 -5.633 49.948", "Si -4.767 -2.154 52.216", "Si -1.563 -1.028 49.948", "W -6.052 -4.478 52.216", "Si -7.337 -11.422 52.217"], "doped": ["Si -3.859 -9.932 8.042", "Si -5.785 -1.885 9.327", "Si -9.625 -11.513 10.687", "Si -3.849 -3.849 12.046", "Si -3.841 -1.924 13.407", "Si -1.914 -5.769 14.768", "Si -1.907 -3.843 16.129", "Si -7.679 -7.692 17.490", "Si -3.859 -6.082 8.041", "Si -9.634 -9.584 9.328", "Si -9.625 -7.663 10.687", "Si -3.848 0.001 12.046", "Si -7.691 -9.623 13.407", "Si -1.915 -1.919 14.768", "Si -1.908 0.006 16.130", "Si -7.679 -3.842 17.490", "Si -7.709 -9.932 8.042", "Si -1.935 -1.885 9.327", "Si -5.775 -11.513 10.687", "Si -7.698 -3.849 12.046", "Si -7.691 -1.924 13.407", "Si -5.764 -5.769 14.768", "Si -5.757 -3.843 16.128", "Si -3.830 -7.692 17.490", "Si -7.709 -6.082 8.041", "Si -5.784 -9.584 9.328", "Si -5.775 -7.663 10.687", "Si 0.001 0.001 12.047", "Si -3.841 -9.623 13.407", "Si -5.764 -1.919 14.768", "Si -5.757 0.006 16.130", "Si -3.830 -3.842 17.490", "Si -7.709 -2.233 8.042", "Si -5.784 -5.735 9.327", "Si -5.776 -3.814 10.686", "Si -3.848 -7.699 12.047", "Si -3.841 -5.773 13.407", "Si -9.614 -9.619 14.769", "Si -9.607 -7.693 16.129", "Si -3.830 0.007 17.492", "Si -3.860 -2.232 8.042", "Si -1.935 -5.735 9.327", "Si -1.926 -3.814 10.686", "Si -7.698 -7.699 12.047", "Si -7.691 -5.773 13.407", "Si -5.764 -9.619 14.768", "Si -5.757 -7.693 16.129", "Si 0.020 0.007 17.491", "H -3.859 -11.405 7.839", "H -3.859 -9.365 6.669", "H -3.859 -5.514 6.669", "H -3.860 -7.555 7.838", "H -7.709 -9.365 6.669", "H -7.709 -11.405 7.840", "H -7.709 -7.555 7.838", "H -7.709 -5.515 6.669", "H -7.709 -3.706 7.839", "H -7.709 -1.666 6.669", "H -3.860 -1.665 6.669", "H -3.859 -3.705 7.839", "Si -7.672 -5.766 18.850", "Si -5.744 -9.614 20.213", "Si -5.736 -7.687 21.573", "Si -3.811 -11.536 22.933", "Si -3.802 -9.609 24.292", "Si -5.727 -1.913 25.653", "Si -9.563 -11.534 27.007", "Si -3.795 -3.850 28.355", "Si -7.672 -1.918 18.852", "Si -5.745 -5.764 20.211", "Si -5.740 -3.842 21.575", "Si -3.810 -7.681 22.938", "Si -3.806 -5.757 24.307", "Si -9.572 -9.611 25.648", "Si -9.574 -7.697 27.020", "Si -7.638 -11.525 28.370", "Si -3.823 -5.766 18.850", "Si -9.596 -9.614 20.213", "Si -9.589 -7.687 21.573", "Si -3.810 0.011 22.933", "Si -7.651 -9.610 24.289", "Si -1.877 -1.910 25.654", "Si -5.721 -11.527 27.005", "Si -7.646 -3.803 28.413", "Si -3.823 -1.918 18.853", "Si -1.895 -5.764 20.211", "Si -1.888 -3.842 21.576", "Si -7.661 -7.687 22.930", "Si -7.654 -5.771 24.302", "Si -5.725 -9.603 25.652", "Si -5.713 -7.691 27.033", "Si -3.791 -11.529 28.356", "Si -7.672 -9.615 18.852", "Si -1.895 -1.918 20.214", "Si -1.888 0.009 21.572", "Si -7.661 -3.843 22.940", "Si -7.654 -1.912 24.294", "Si -5.731 -5.764 25.670", "Si -5.735 -3.831 27.023", "Si -3.784 -7.719 28.405", "Si -3.823 -9.616 18.851", "Si -5.746 -1.917 20.214", "Si -9.587 -11.538 21.573", "Si -3.812 -3.840 22.935", "Si -3.804 -1.915 24.293", "Si -1.876 -5.763 25.667", "Si -1.860 -3.830 27.021", "Si -7.648 -7.675 28.378", "Si -3.780 -1.923 29.696", "Si -1.859 -5.742 31.109", "Si -1.804 -3.796 32.456", "Si -7.627 -7.836 33.760", "Si -7.546 -5.904 35.102", "Si -5.820 -10.015 36.366", "Si -7.649 -9.597 29.737", "Si -1.894 -1.874 31.102", "Si -2.124 0.012 32.513", "Si -7.506 -3.913 33.753", "Si -7.523 -2.002 35.166", "Si -7.639 -1.849 29.769", "Si -5.687 -5.777 31.069", "Si -5.641 -3.818 32.360", "Si -3.789 -7.639 33.835", "Si -3.742 -5.591 35.117", "Si -9.578 -10.264 36.247", "Si -3.789 -9.661 29.774", "Si -5.671 -1.860 31.081", "Si -5.513 0.006 32.536", "Si -3.762 -3.644 33.763", "Si -3.807 -1.447 34.816", "Si -9.471 -5.639 36.417", "Si -3.768 -5.771 29.722", "Si -9.552 -9.633 31.134", "Si -9.574 -7.677 32.451", "C -7.658 -11.500 33.575", "Si -7.651 -9.977 34.832", "Si -2.336 -0.872 36.555", "Si -7.636 -5.748 29.742", "Si -5.736 -9.641 31.111", "Si -5.694 -7.700 32.433", "Si 0.005 -0.034 33.754", "Si -3.845 -9.653 35.110", "Si -5.645 -1.142 36.307", "Si -4.740 -11.371 38.518", "W -2.210 -2.161 38.745", "Si -6.712 -10.236 40.847", "Si -3.499 -9.101 38.642", "W -4.159 -0.997 40.874", "Si -8.631 -9.090 43.136", "Si -5.424 -7.938 40.872", "W -9.909 -11.409 43.159", "Si -7.353 -6.803 43.136", "Si -4.761 -2.212 38.463", "W -6.068 -4.467 38.688", "Si -6.712 -0.991 40.868", "Si -7.353 -11.365 38.559", "W -7.986 -3.317 40.914", "Si -4.779 -11.391 43.148", "Si -9.264 -10.246 40.798", "W -2.213 -2.167 43.161", "Si -3.499 -9.112 43.136", "Si -4.744 -6.830 38.525", "W -6.063 -9.110 38.719", "Si -6.710 -5.642 40.876", "Si -3.524 -4.478 38.680", "W -7.999 -7.928 40.918", "Si -8.627 -4.470 43.158", "Si -5.419 -3.316 40.868", "W -9.920 -6.787 43.176", "Si -7.342 -2.176 43.142", "Si -8.608 -4.536 38.697", "W -9.905 -6.741 38.690", "Si -2.871 -3.318 40.903", "Si -7.348 -2.190 38.646", "W -4.153 -5.636 40.916", "Si -4.776 -2.150 43.139", "Si -1.573 -0.988 40.872", "W -6.065 -4.476 43.170", "Si -7.352 -11.418 43.125", "Si -8.631 -9.020 38.355", "W -9.922 -11.386 38.581", "Si -2.863 -7.944 40.880", "Si -7.344 -6.883 38.610", "W -4.129 -10.255 40.916", "Si -4.781 -6.779 43.155", "Si -9.288 -5.650 40.887", "W -6.065 -9.102 43.168", "Si -3.502 -4.490 43.150", "Si -1.193 -3.170 36.722", "Si -5.661 -5.324 36.448", "Si -2.852 -7.934 45.414", "W -4.135 -10.254 45.428", "Si -4.772 -6.777 47.685", "Si -9.271 -5.646 45.419", "W -6.056 -9.099 47.686", "Si -6.692 -5.619 49.948", "Si -3.492 -4.489 47.685", "W -7.977 -7.943 49.948", "Si -8.617 -4.464 52.216", "Si -5.412 -3.338 49.948", "W -9.902 -6.788 52.216", "Si -7.337 -2.183 52.217", "Si -6.702 -10.242 45.409", "W -4.134 -1.014 45.424", "Si -8.621 -9.087 47.683", "Si -5.423 -7.957 45.415", "W -9.906 -11.408 47.685", "Si -2.842 -7.928 49.948", "Si -7.342 -6.800 47.684", "W -4.127 -10.253 49.948", "Si -4.767 -6.774 52.216", "Si -9.262 -5.647 49.948", "W -6.052 -9.098 52.216", "Si -3.488 -4.493 52.217", "Si -2.851 -3.311 45.417", "W -4.137 -5.633 45.432", "Si -4.771 -2.155 47.684", "Si -1.569 -1.023 45.417", "W -6.056 -4.478 47.686", "Si -6.692 -0.999 49.948", "Si -7.341 -11.420 47.684", "W -7.977 -3.323 49.948", "Si -4.767 -11.393 52.216", "Si -9.262 -10.267 49.948", "W -2.203 -2.168 52.216", "Si -3.488 -9.112 52.217", "Si -6.699 -1.000 45.409", "W -7.986 -3.321 45.427", "Si -4.771 -11.396 47.685", "Si -9.269 -10.265 45.411", "W -2.206 -2.167 47.686", "Si -6.692 -10.238 49.948", "Si -3.492 -9.111 47.685", "W -4.127 -1.014 49.948", "Si -8.617 -9.083 52.216", "Si -5.412 -7.957 49.948", "W -9.902 -11.408 52.216", "Si -7.337 -6.802 52.217", "Si -6.701 -5.622 45.413", "W -7.987 -7.944 45.428", "Si -8.620 -4.465 47.684", "Si -5.419 -3.333 45.414", "W -9.906 -6.788 47.687", "Si -2.842 -3.309 49.948", "Si -7.340 -2.179 47.685", "W -4.127 -5.633 49.948", "Si -4.767 -2.154 52.216", "Si -1.563 -1.028 49.948", "W -6.052 -4.478 52.216", "Si -7.337 -11.422 52.217"]}, "notes_on_the_results": {"warnings": ["At the interface r²SCAN puts C 0.70 eV lower as an interstitial, so the main values aren't those of its lowest site."]}, "run_times": ["r²SCAN relaxation in our DFT code, 28 runs (250 to 251 atoms): 338 to 717 s each on 16 vCPUs (AMD EPYC).", "search of the dopant's sites with the learned potential PET-MAD (250 atoms): 928 s on 16 vCPUs (Intel Xeon).", "r²SCAN single point in our DFT code, 15 runs (2 to 251 atoms): 3 to 878 s each on 16 vCPUs (AMD EPYC).", "r²SCAN single point in our DFT code, 14 runs (250 to 500 atoms): 261 to 579 s each on 32 vCPUs (AMD EPYC).", "run in our DFT code that needed a larger machine (250 atoms): 468 s on 16 vCPUs (AMD EPYC).", "HSE06 single point in our DFT code, 9 runs (250 to 251 atoms): 129 to 502 s each on 32 vCPUs (AMD EPYC).", "HSE06 single point in our DFT code, 2 runs (2 to 250 atoms): 7 to 229 s each on 16 vCPUs (AMD EPYC).", "r²SCAN relaxation in our DFT code, 4 runs (500 atoms): 654 to 897 s each on 32 vCPUs (AMD EPYC).", "r²SCAN band edges of a bulk crystal in our DFT code, 2 runs (2 atoms): 5 s each on 16 vCPUs (AMD EPYC).", "HSE06 band edges of a bulk crystal in our DFT code (2 atoms): 7 s on 16 vCPUs (AMD EPYC)."]}